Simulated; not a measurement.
{"formula": "Sr4As2O", "space_group": "I4/mmm", "property": "shifts of the vibrations at Γ with pressure", "method": {"name": "harmonic modes at Γ, from force constants by displacements in r²SCAN+rVV10, in cells with 2% less and more volume, with the shape and atoms relaxed", "program": "The DFT code, with our own scripts for the modes and their slopes", "known_error": "In our tests on 14 insulators without moments, half of 62 measured slopes, all under 10 cm⁻¹ per GPa, were met within 0.4, and nine in ten within 1.1."}, "notes": ["A Grüneisen parameter is −d ln ν/d ln V, and a slope is that times the frequency over the bulk modulus, both at zero pressure and 0 K.", "In our tests, two codes' Grüneisen parameters differed by up to 0.15 for lines above 170 cm⁻¹, and mostly by up to 0.4 for those from 90 to 150, and none under 90 was compared. For a line near 90 cm⁻¹ that pressure softens fast, they were −5.9 and −4.4.", "Polar modes are taken at their transverse frequencies.", "The remaining notes are on the crystal's structure and ground state.", "The gap in r²SCAN+rVV10 is typically 20 to 30% too narrow, by our tests."], "structure": {"cell": {"a": 4.827, "c": 16.284}, "sites": [["Sr", "4c", 0, 0.5, 0], ["Sr", "4e", 0, 0, 0.1731], ["As", "4e", 0, 0, 0.364], ["O", "2a", 0, 0, 0]], "relaxed_in": "r²SCAN+rVV10", "starting_structure": "a calculated one from the Materials Project"}, "values": {"highest_mode_slope_cm-1_per_GPa": 13.0, "highest_mode_gruneisen_parameter": 1.87, "least_gruneisen_parameter_of_modes_from_50_cm-1": -0.18, "modes": [{"frequency_cm-1": 60, "symmetry": "A2u", "allowed_in": "infrared", "gruneisen_parameter": 10.4, "slope_cm-1_per_GPa": 11.9, "kinetic_energy_and_motion": "O 53%, Sr 46%; stretches Sr–O"}, {"frequency_cm-1": 67, "symmetry": "Eu", "allowed_in": "infrared", "gruneisen_parameter": 2.0, "slope_cm-1_per_GPa": 2.5, "kinetic_energy_and_motion": "Sr 83%, As 17%"}, {"frequency_cm-1": 82, "symmetry": "B2u", "allowed_in": "neither Raman nor infrared", "gruneisen_parameter": 0.4, "slope_cm-1_per_GPa": 0.6, "kinetic_energy_and_motion": "Sr 100%"}, {"frequency_cm-1": 86, "symmetry": "Eg", "allowed_in": "Raman", "gruneisen_parameter": 0.9, "slope_cm-1_per_GPa": 1.5, "kinetic_energy_and_motion": "Sr 95%"}, {"frequency_cm-1": 97, "symmetry": "Eg", "allowed_in": "Raman", "gruneisen_parameter": 2.2, "slope_cm-1_per_GPa": 4.1, "kinetic_energy_and_motion": "As 95%"}, {"frequency_cm-1": 107, "symmetry": "Eu", "allowed_in": "infrared", "gruneisen_parameter": 1.9, "slope_cm-1_per_GPa": 3.8, "kinetic_energy_and_motion": "As 53%, Sr 46%"}, {"frequency_cm-1": 132, "symmetry": "A1g", "allowed_in": "Raman", "gruneisen_parameter": 1.6, "slope_cm-1_per_GPa": 3.9, "kinetic_energy_and_motion": "Sr 97%"}, {"frequency_cm-1": 146, "symmetry": "A2u", "allowed_in": "infrared", "gruneisen_parameter": 1.9, "slope_cm-1_per_GPa": 5.2, "kinetic_energy_and_motion": "As 64%, Sr 36%"}, {"frequency_cm-1": 163, "symmetry": "A1g", "allowed_in": "Raman", "gruneisen_parameter": 1.5, "slope_cm-1_per_GPa": 4.7, "kinetic_energy_and_motion": "As 97%"}, {"frequency_cm-1": 164, "symmetry": "Eu", "allowed_in": "infrared", "gruneisen_parameter": 0.1, "slope_cm-1_per_GPa": 0.2, "kinetic_energy_and_motion": "Sr 91%"}, {"frequency_cm-1": 215, "symmetry": "A2u", "allowed_in": "infrared", "gruneisen_parameter": -0.18, "slope_cm-1_per_GPa": -0.7, "kinetic_energy_and_motion": "Sr 50%, O 44%"}, {"frequency_cm-1": 367, "symmetry": "Eu", "allowed_in": "infrared", "gruneisen_parameter": 1.87, "slope_cm-1_per_GPa": 13.0, "kinetic_energy_and_motion": "O 88%; stretches Sr–O"}], "bulk_modulus_GPa": 53, "percent_change_of_axes_for_1_percent_of_volume": {"a": 0.32, "c": 0.36}}, "ground_state": {"method": "r²SCAN+rVV10", "program": "dft", "energy_above_hull_meV_per_atom": 0, "magnetic_order": "none"}, "notes_on_the_results": {"notes": ["A separate calculation of its harmonic spectrum, by frozen waves, found no imaginary mode at its own wavevectors."]}, "run_times": {"this_property": ["r²SCAN+rVV10 relaxation in a fixed cell, 5 runs (7 atoms, 243 k-points): from 6 s (1 step) to 10 s (3 steps) on 16 vCPUs (AMD EPYC), summing to 36 s.", "r²SCAN+rVV10 finite-difference Γ-point phonons with their ground state, 3 runs (7 atoms, 72 k-points): 21 to 24 s each on 16 vCPUs (AMD EPYC), summing to 69 s.", "Together these used 28 vCPU-minutes."]}}